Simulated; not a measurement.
{"formula": "Cs2HfF6", "space_group": "P-3m1", "property": "the electronic and static permittivities, Born charges and optical vibrations at Γ", "method": {"name": "the dielectric response, starting from the crystal as relaxed in r²SCAN+rVV10", "program": "our DFT code", "run_in": "r²SCAN+rVV10", "as_run": ["Our DFT code calculated the response to a field by perturbation theory in r²SCAN, and the vibrations at Γ from displacements in r²SCAN+rVV10, for the relaxed crystal."], "by_quantity": ["birefringence: r²SCAN, of the electrons alone, at long wavelengths; in size", "electronic permittivity: r²SCAN", "refractive index: r²SCAN, of the electrons alone, at long wavelengths"], "in_general": "Perturbation theory gives the electronic permittivity and, except in most magnets, the Born charges. Where it can't take the ground state's functional, another stands in. Harmonic vibrations give the ions' part. Against measurements, r²SCAN's electronic permittivity was typically 5% off (HSE06's 2%), at worst 31% high or 66% low, and the top frequency 3%. Across 120 crystals, r²SCAN's static permittivity was typically 4% off below 20, and 21% above. Our DFT code gives the electrons' response and force constants. A repeat uses VASP. Our own scripts take slopes where runs give only forces or Berry phases, impose symmetry and sum rules, find the modes, and apply Gonze and Lee's formulas."}, "notes": ["Our DFT code calculated the response to a field by perturbation theory in r²SCAN, and the vibrations at Γ from displacements in r²SCAN+rVV10, for the relaxed crystal."], "structure": {"cell": {"a": 6.32, "c": 4.887}, "sites": [["Cs", "2d", "1/3", "2/3", 0.2984], ["Hf", "1a", 0, 0, 0], ["F", "6i", 0.1528, 0.8472, 0.7742]], "relaxed_in": "r²SCAN+rVV10", "starting_structure": "a measured one from the Crystallography Open Database"}, "values": {"electronic_permittivity": "2.28 (in r²SCAN)", "static_permittivity": 6.7, "refractive_index": "1.512 (in r²SCAN)", "birefringence": "0.025 (in r²SCAN)", "lowest_optical_vibration_at_Γ_in_cm⁻¹": 64, "highest_vibration_at_Γ_without_the_longitudinal_shift_in_cm⁻¹": 586, "highest_vibration_at_Γ_with_the_longitudinal_shift_in_cm⁻¹": 586}, "notes_on_the_results": {"notes": ["Electronic permittivity ε∞, with the ions held: 2.31 in the plane of a and b and 2.24 along c, with a mean of 2.28. Well below the gap and above the vibrations, the mean gives a refractive index of 1.512, and the birefringence is 0.025, with the lower index for a field along c.", "Born charges in e, as means over directions: Cs +1.38, Hf +4.41, F −1.20 (principal values −1.88, −0.91 and −0.80).", "Static permittivity, with the ions free and the cell held: 6.69 in the plane of a and b and 6.70 along c, with a mean of 6.69. Of the 4.41 that the ions add to the mean, 1.72 comes from the vibration at 89 cm⁻¹ (kinetic energy 52% Cs, 26% Hf and 22% F), 0.80 from that at 199 cm⁻¹ (73% F and 27% Hf) and 0.69 from that at 76 cm⁻¹ (52% Cs, 32% Hf and 16% F). The polar vibrations' mean frequency, weighted by what each adds and taken over inverse squares, is 107 cm⁻¹.", "Optical vibrations at Γ, without the longitudinal shift, in cm⁻¹: 64, 73 (×2), 76*, 84, 88 (×2), 89* (×2), 143* (×2), 159*, 161, 199* (×2), 235 (×2), 248, 469*, 475* (×2), 483 (×2), 586. Those marked * are infrared-active. The lowest one's kinetic energy is 100% Cs, and the highest one's 100% F. With the field that a long polar wave brings, the polar vibrations reach 539 cm⁻¹ at most, so the highest frequency is still the 586 of one that isn't polar."]}, "run_times": {"this_calculation": ["Our DFT code, r²SCAN+rVV10 finite-difference Γ-point phonons with their ground state (9 atoms, 80 k-points): 23 s on one H100 GPU.", "Our DFT code, r²SCAN DFPT permittivity and Born charges with their ground state (9 atoms, 80 k-points): 65 s on 4 vCPUs (Intel Xeon 6975P-C).", "Together these used 4.3 vCPU-minutes and 23 s of an H100."]}}